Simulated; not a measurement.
{"formula": "TiNb2Ge", "space_group": "Cmcm", "property": "electric field gradients and quadrupole couplings", "method": {"name": "r²SCAN", "program": "dft", "known_error": "In our tests on 74 crystals, 83 quadrupole couplings of various elements lay typically 10% from the measured ones, and within 25% four times in five, though small ones can be far off."}, "notes": ["The gradients are for atoms at rest. Vzz is the tensor's principal value of largest size. A coupling is the size of eQVzz/h, for the isotope's tabulated quadrupole moment Q (Stone, IAEA, INDC(NDS)-0833, 2021). A site's number counts its element's sites in the structure's order."], "caution": "Some of these results are doubtful; see the notes after them.", "structure": {"cell": {"a": 3.521, "b": 19.228, "c": 4.083}, "sites": [["Ti", "4c", 0, 0.1939, 0.25], ["Nb", "4c", 0, 0.5688, 0.25], ["Nb", "4c", 0, 0.9395, 0.25], ["Ge", "4c", 0, 0.3295, 0.25]], "relaxed_in": "r²SCAN", "starting_structure": "a calculated one from the Alexandria database"}, "values": {"sites": {"Ti": {"Vzz_1e21_V_per_m2": -4.15, "asymmetry": 0.35, "isotope": "49Ti", "quadrupole_coupling_size_MHz": 24.8, "highest_NQR_line_MHz": 5.25}, "Nb1": {"Vzz_1e21_V_per_m2": -5.88, "asymmetry": 0.24, "Vzz_axis": "along b", "isotope": "93Nb", "quadrupole_coupling_size_MHz": 45.5, "highest_NQR_line_MHz": 7.54}, "Nb2": {"Vzz_1e21_V_per_m2": 7.25, "asymmetry": 0.51, "Vzz_axis": "along c", "isotope": "93Nb", "quadrupole_coupling_size_MHz": 56.1, "highest_NQR_line_MHz": 9.14}, "Ge": {"Vzz_1e21_V_per_m2": -4.91, "asymmetry": 0.84, "isotope": "73Ge", "quadrupole_coupling_size_MHz": 23.3, "highest_NQR_line_MHz": 3.64}}}, "ground_state": {"method": "r²SCAN", "program": "dft", "energy_above_hull_meV_per_atom": 56, "magnetic_order": "none"}, "notes_on_the_results": {"notes": ["By Löwdin's projections, Nb1's d orbitals hold 4.40 electrons, and dxy + dx²−y² − (dxz + dyz)/2 − dz² is +0.12, with z along the axis of Vzz; Nb2's d orbitals hold 4.38 electrons, and dxy + dx²−y² − (dxz + dyz)/2 − dz² is −0.14, with z along the axis of Vzz. These counts move charge from anions to cations, so they compare only between sites with like neighbours, and to about 0.03 electron. A positive imbalance makes Vzz more positive, but uneven p orbitals, which aren't counted, often outweigh it.", "At Ti and Ge, a coarser mesh of k-points may change the gradient by up to a quarter, or by 0.04 × 10²¹ V/m² where it is small.", "Where the asymmetry is near 1, Vzz's sign and axis say little."]}, "run_times": {"this_property": ["r²SCAN single point with electric field gradients, 2 runs (8 atoms): 16 s (1,440 k-points) and 26 s (3,000 k-points) on 16 vCPUs (AMD EPYC).", "r²SCAN single point (8 atoms, 640 k-points): 24 s on 4 vCPUs (AMD EPYC).", "Together these used 13 vCPU-minutes."]}}